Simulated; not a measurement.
{"formula": "Ca3Si2O7", "space_group": "Ima2", "property": "surface energy and band edges", "of": {"face": "(0 0 1)", "terminations": ["2 O, with 2 Ca at 0.28 Å beneath it as cut", "SiO, with 4 O at 0.74 Å beneath it as cut"]}, "method": {"name": "r²SCAN on a slab", "program": "dft"}, "notes": ["The cut breaks 14.3 Ca–O (2.33 to 2.43 Å) and 1.8 Si–O (1.65 Å) bonds per nm², for the two new faces together.", "The slab's two sides differ, so its energy and stress are their means, and any pair of numbers is in the order of the terminations.", "The slab is bare and stoichiometric. A learned potential (PET-OMat) chose its cut.", "The remaining notes are on the crystal's structure and ground state.", "The gap in r²SCAN is typically 20 to 30% too narrow, by our tests."], "caution": "Some of these results are doubtful; see the notes after them.", "structure": {"cell": {"a": 21.97, "b": 5.084, "c": 11.436}, "sites": [["Ca", "4a", 0, 0, 0], ["Ca", "4b", 0.25, 0.0011, 0.2984], ["Ca", "8c", 0.1043, 0.5031, 0.23], ["Ca", "8c", 0.1682, 0.5032, 0.5231], ["Si", "4a", 0, 0, 0.2527], ["Si", "4b", 0.25, 0.5728, 0.1092], ["Si", "8c", 0.1004, 0.0588, 0.4204], ["O", "4b", 0.25, 0.2473, 0.6095], ["O", "4b", 0.25, 0.7078, 0.9779], ["O", "8c", 0.041, 0.1878, 0.3429], ["O", "8c", 0.0419, 0.6788, 0.6716], ["O", "8c", 0.0917, 0.1931, 0.5476], ["O", "8c", 0.0962, 0.7426, 0.4156], ["O", "8c", 0.1589, 0.1983, 0.3584], ["O", "8c", 0.1912, 0.7032, 0.176]], "relaxed_in": "r²SCAN", "starting_structure": "a measured one from the Crystallography Open Database", "slab": {"atoms": 144, "thickness_A": 17.2, "surface_cell": {"a": 5.08, "b": 21.97, "gamma": 90.0}}}, "values": {"mean_surface_energy_J_per_m2": null, "ionisation_energy_eV": null, "electron_affinity_eV": null}, "ground_state": {"method": "r²SCAN", "program": "dft", "energy_above_hull_meV_per_atom": 1, "magnetic_order": "none"}, "notes_on_the_results": {"notes": ["As cut, the slab has an electric field inside, from a polar cut or from charge that passes between its sides, and it wasn't relaxed. Another termination of this face needn't have one. Such a field tilts a slab's levels, and makes its energy depend on its thickness. So its figures are unreliable, and none is given as a value."], "on_the_method": {"known_error": "None applies, since it gives no value."}}, "run_times": {"this_property": ["The learned potential PET-OMat, first guess at the structure, which DFT may not use (48 atoms): 8 s on 4 vCPUs (Intel Xeon).", "The learned potential PET-OMat, screening and relaxations of candidate slabs, 6 runs: from 2.2 min (at most 128 atoms, 1 face) to 9.0 min (at most 200 atoms, 8 faces) on 16 vCPUs (Intel Xeon), summing to 25 min.", "r²SCAN single point, 21 runs: from 26 s (48 atoms, 28 k-points) to 16 min (144 atoms, 55 k-points, cell with vacuum) on 16 vCPUs, summing to 97 min.", "r²SCAN single point (240 atoms, 20 k-points, cell with vacuum): 12 min on 32 vCPUs (AMD EPYC).", "r²SCAN single point, 3 runs (48 atoms): from 55 s (16 k-points) to 85 s (24 k-points) on 4 vCPUs (AMD EPYC), summing to 3.5 min.", "r²SCAN relaxation in a fixed cell, 2 runs (4 k-points, cell with vacuum, 11 steps): 1.7 min (96 atoms) and 4.5 min (192 atoms) on 16 vCPUs (AMD EPYC).", "r²SCAN single point with band energies (192 atoms, 4 k-points, bands at 14 k-points, cell with vacuum): 6.8 min on 16 vCPUs (AMD EPYC).", "r²SCAN single point with band energies (48 atoms, 15 k-points, bands at 1 k-point): 45 s on 4 vCPUs (AMD EPYC).", "HSE06 single point with band energies (48 atoms, 15 k-points, bands at 2 k-points): 95 s on 16 vCPUs (Intel Xeon).", "HSE06 single point (96 atoms, 4 k-points, cell with vacuum): 46 min on 32 vCPUs (AMD EPYC).", "Together these used 68 vCPU-hours.", "These runs were for 7 cuts of its faces together."]}}